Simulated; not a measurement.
{"formula": "SmAgS2", "space_group": "P4_32_12", "property": "band gap under pressure", "method": {"name": "r²SCAN, from cells of slightly less and more volume with the shape and atoms relaxed, at 0 K", "program": "our DFT code", "known_error": "In our tests of r²SCAN on nine mostly stiff crystals without moments, the gap's dE/d ln V was on average 1.0 eV from the measured one and its dE/dP 7 meV per GPa, though a soft crystal's error per GPa can be many times that; none of those tests used our PAW files with 4f in the core."}, "notes": ["With 4f held in the core, the band edges are those of the other electrons, and the real crystal may have a 4f level between them.", "The remaining notes are on the crystal's structure and ground state.", "Sm is calculated as trivalent, with its 4f electrons held in the core, so their moment and levels are left out. Its PAW file is pslibrary's, regenerated with an added f projector that was set by agreement with VASP.", "Sm's empty 4f level may really lie below the conduction band, and narrow the gap.", "r²SCAN puts Cu's and Ag's filled d levels too high, so such a compound's gap is typically 0.6 to 1.1 eV too narrow, and can close."], "structure": {"cell": {"a": 7.769, "c": 12.74}, "sites": [["Ag", "8b", 0.0169, 0.258, 0.3054], ["Sm", "8b", 0.001, 0.2499, 0.8724], ["S", "8b", 0.0259, 0.2248, 0.6518], ["S", "8b", 0.0328, 0.2825, 0.0929]], "relaxed_in": "r²SCAN", "starting_structure": "a calculated one from the Materials Project"}, "values": {"gap_slope_with_pressure_meV_per_GPa": -119, "gap_slope_with_log_volume_eV": 5.39, "least_direct_gap_slope_with_log_volume_eV": 5.23, "hydrostatic_bulk_modulus_GPa": 45.2}, "ground_state": {"method": "r²SCAN", "program": "our DFT code", "energy_above_hull_meV_per_atom": 4, "band_gap_eV": 2.13, "magnetic_order_without_4f_moments": "none"}, "notes_on_the_results": {"notes": ["With 2% less and more volume (steps of 0.02 in ln V), and the shape and atoms relaxed, the pressure changes by +0.92 and −0.89 GPa, which is a bulk modulus of 45.2 GPa. Each 1% of volume changes a by 0.13% and c by 0.75%.", "The r²SCAN gap changes by −114 meV when squeezed and by +102 meV when stretched, so dE/d ln V is 5.39 eV and dE/dP is −119.2 meV per GPa.", "The least direct gap changes by −110 meV when squeezed and by +99 meV when stretched, so its dE/d ln V is 5.23 eV and its dE/dP is −115.5 meV per GPa.", "The remaining notes are on the crystal's structure and ground state.", "The crystal's relaxation began in space group P2_1 with 32 atoms in the primitive cell, and ended within 0.03 Å of the higher symmetry of space group P4_32_12."]}, "run_times": {"this_property": ["Our DFT code, r²SCAN relaxation in a fixed cell, 9 runs (32 atoms, 60 k-points): from 54 s (1 step) to 3.8 min (7 steps) on 16 vCPUs (AMD EPYC), summing to 18 min.", "Our DFT code, r²SCAN single point with band energies, 3 runs (32 atoms, 18 k-points): from 28 s (bands at 23 k-points) to 37 s (bands at 40 k-points) on 16 vCPUs (AMD EPYC), summing to 95 s.", "Together these used 5.2 vCPU-hours."]}}